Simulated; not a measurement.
{"formula": "Y3Al5O12", "space_group": "Ia-3d", "property": "point defect", "of": {"defect": "Cr on Al's site", "site": ["Al", "16a", 0, 0, 0]}, "method": {"name": "DD-RSH-CAM supercell at one k-point, with the atoms relaxed from where r²SCAN left them after a search in PBEsol, and corrected for its size", "program": "VASP 6.6.1, with our DFT code for the band gap and the permittivities, and pydefect 0.10.1 for the correction", "known_error": "Only four levels of V to Ni in semiconductors were checked, which were 0.5 eV from measured ones on average and up to 1.2; those tests had no relaxation in the hybrid. This method failed a later check on 3d metals on a host atom's site, though it would have passed without the cases in Ge. It missed 4 of 13 measured levels, and we allowed at most a fifth. With each missed one put at a band edge, it was off by 27% of the gap on average, and a guess of mid-gap by 28%. That leaves out 32 more, which it hadn't settled or hadn't been run for. Of the 8 in hosts other than Ge it missed 1, and was off by 19%, against that guess's 23%."}, "notes": ["Only the nearest neighbours are listed, so longer bonds may be left out. An element's sites are numbered in the order in which the structure lists them.", "The remaining notes are on the crystal's structure and ground state.", "The gap in r²SCAN is typically 20 to 30% too narrow, by our tests."], "caution": "Some of these results are doubtful; see the notes after them.", "values": {"host_band_gap_eV": 8.15, "stable_charges": [2, 1, 0, -1], "transition_levels": [{"charges": "+2/+1", "above_valence_band_eV": 0.17, "below_conduction_band_eV": 7.97}, {"charges": "+1/0", "above_valence_band_eV": 1.97, "below_conduction_band_eV": 6.18}, {"charges": "0/-1", "above_valence_band_eV": 6.73, "below_conduction_band_eV": 1.41}], "capture_of_a_carrier": {"charge_before": 1, "captures": "electron", "zero_phonon_line_eV": 6.18, "relaxation_energy_eV": 1.13, "mean_phonon_energy_meV": 90, "huang_rhys_factor": 12.7, "classical_barrier_to_nonradiative_capture_eV": 5.61, "emission_peak_if_radiative_eV": 5.05, "emission_width_at_300_K_eV": 0.77}}, "structure": {"cell": {"a": 12.01}, "sites": [["Y", "24c", 0.125, 0, 0.25], ["Al", "16a", 0, 0, 0], ["Al", "24d", 0.375, 0, 0.25], ["O", "96h", 0.0307, 0.0504, 0.6489]], "relaxed_in": "r²SCAN", "starting_structure": "a measured one from the Crystallography Open Database"}, "ground_state": {"method": "r²SCAN", "program": "our DFT code", "energy_above_hull_meV_per_atom": 0, "magnetic_order": "none"}, "notes_on_the_results": {"notes": ["Charges from +3 to −1 were calculated, in a supercell of 80 atoms whose images lie 10.4 Å apart. There, at one mean-value k-point, away from Γ, VASP relaxed 71 defect structures with PBEsol, and then, with r²SCAN, the best at each charge that the defect held. A relaxation stops, often at its first step in the second functional, once it is predicted to gain under 4 meV more in the first or 8 meV in the second, and that gain is counted. One that runs out of steps may have up to 50 meV left. The size correction (after Kumagai and Oba) uses a static permittivity of 11.1. Each of two sites of Al had its own search through the charges. The numbers here are for the site Al1, on which the defect costs least in r²SCAN, to within 0.05 eV, at a charge of 0.", "VASP then relaxed the perfect cell and five of the defect's structures in DD-RSH-CAM, on the same lattice. The perfect cell's atoms moved by up to 0.02 Å, which gained 0.06 eV, and the defect's structures were given the same moves beforehand. The valence-band top is the perfect cell's highest level, moved by r²SCAN's step from its k-point to the true top. The gap of 8.15 eV is DD-RSH-CAM's by our DFT code on r²SCAN's structure, plus the 0.04 eV by which relaxing widened it at the cell's k-point. DD-RSH-CAM's share of exact exchange falls from 100% at short range to 29% at long range, which is the inverse of the crystal's electronic permittivity, and is half way between at 0.3 Å.", "With r²SCAN, VASP also ran the states that are stable or nearly so in a larger supercell, of 160 atoms whose images lie 12.0 Å apart, but not every run there finished and came to rest. So they all keep the first cell's energies.", "As the Fermi level rises through the gap, the defect's charge goes from +2 to +1, then 0, then −1. (+2/+1) lies 0.17 eV above the valence-band top and 7.97 eV below the conduction-band bottom. (+1/0) lies 1.97 eV above the valence-band top and 6.18 eV below the conduction-band bottom. (0/−1) lies 6.73 eV above the valence-band top and 1.41 eV below the conduction-band bottom.", "Counting from the valence-band top, the study from r²SCAN's energies, in HSE06's gap of 6.3 eV, has (+3/+2) at 0.05 eV; (+2/+1) at 0.91 eV; (+1/0) at 2.05 eV; (0/−1) at 6.09 eV. That puts (+3/+2) 6.20 eV, (+2/+1) 5.34 eV, (+1/0) 4.21 eV and (0/−1) 0.16 eV below HSE06's conduction-band bottom.", "At a charge of +2, with one unpaired electron and 82% of the atoms' spin on one Cr, it has 6 O at 1.84 Å, where Al had 6 O at 1.92 Å. At a charge of +1, with two unpaired electrons and 95% of the atoms' spin on one Cr, it has 6 O at 1.89 to 1.93 Å, where Al had 6 O at 1.92 Å. At a charge of 0, with three unpaired electrons and 99% of the atoms' spin on one Cr, it has 6 O at 1.98 Å, where Al had 6 O at 1.92 Å. At a charge of −1, with four unpaired electrons and 97% of the atoms' spin on one Cr, it has 6 O at 2.04 to 2.20 Å, where Al had 6 O at 1.92 Å.", "The defect's own relaxation in DD-RSH-CAM gained 0.31 eV at +3, 0.11 eV at +2, 0.03 eV at +1, 0.01 eV at 0 and 0.05 eV at −1.", "At a charge of +1 the defect can capture an electron from the conduction-band bottom, which frees 6.18 eV. The atoms then move, by 1.3 amu^½ Å in mass-weighted distance, and give 1.13 eV to phonons, so the emission peaks at 5.05 eV. Of that relaxation, 0.44 eV is the correction for the cell's size, mostly for the ions' polarisation beyond it. The motion and its forces are only those within the cell. By the forces that set off that motion, the phonons' mean energy is 90 meV, and so the Huang–Rhys factor is 13. That makes the band 0.75 eV wide at half its height in the cold, and 0.77 eV at 300 K. The two states' parabolas cross 5.6 eV up, which is the classical barrier to capture without light. Any error in DD-RSH-CAM's gap passes into these energies. Stiff modes rule the phonons' mean energy, so the Huang–Rhys factor is a lower bound. This isn't the light of a transition within Cr's own d or f shells, which wasn't calculated. This hybrid's light wasn't checked against measurement.", "At a charge of +1 and −1 at least one starting structure didn't settle, or rearranged the whole cell, and is left out. Where Cr has a partly filled d or f shell, its levels are less sure, since its starting structures and spins come from semilocal functionals, and a hybrid too can misplace such a shell. That near the valence-band top, and at so high a charge, (+2/+1) may not lie in the gap at all, given the error of the correction for the cell's size.", "The levels on the other site are only for information, and are from r²SCAN's energies, counted from HSE06's valence-band top. On Al2 it costs 1.09 eV more in mid-gap, and has (+3/+2) at 1.04 eV; (+2/+1) at 1.82 eV; (+1/0) at 3.60 eV; (0/−1) at 4.88 eV; (−1/−2) at 6.00 eV.", "In the study in r²SCAN, the last electron at a charge of −1 is bound hardly more deeply, if at all, than one that traps itself in the perfect crystal, which gains perhaps 0.25 eV with its self-interaction avoided. So it may belong or pass to the host, and that charge may not be stable. In our tests on nine oxides of Zn, Cd or main-group metals, DD-RSH-CAM's gap was always wider than the measured one, by 0.7 eV on average. So this gap may be too wide, and levels may lie nearer one edge or both than is given.", "The functionals r²SCAN, HSE06 and DD-RSH-CAM agree that this defect can turn positive (a donor level) or negative (an acceptor level), but not on its charges: in r²SCAN it is stable at a charge of +3, +2, +1, 0 and −1; in HSE06 and DD-RSH-CAM at +2, +1, 0 and −1. A level counts here however deep it is, and needn't dope the crystal. Of the levels that can be compared, (0/−1) differs most: r²SCAN, HSE06 and DD-RSH-CAM put it 97%, 91% and 83% of the way up their gaps, and differ by 14% of the gap. These results aren't independent: each hybrid starts from r²SCAN's structures and spins and tries no other charge, and r²SCAN takes HSE06's band edges."]}, "run_times": {"this_property": ["Our DFT code, r²SCAN DFPT permittivity and Born charges with their ground state (80 atoms, 3×3×3 k-mesh, further k-points of its own for the field's response): 52 s on 16 vCPUs (Intel Xeon).", "Our DFT code, RPA@r²SCAN dielectric matrix at one q-point with its ground state (80 atoms, 1 k-point, 3,614 empty bands, 100 eV screening cutoff): 3.1 min on 16 vCPUs (AMD EPYC).", "Our DFT code, DD-RSH-CAM single point (80 atoms, 2×2×2 k-mesh): 2.1 min on 16 vCPUs (AMD EPYC).", "Our DFT code, DD-RSH-CAM's screened stand-in single point with band energies (80 atoms, 2×2×2 k-mesh, bands at 1 k-point): 2.2 min on 32 vCPUs (AMD EPYC).", "Our DFT code, r²SCAN single point (80 atoms, 3×3×3 k-mesh): 9 s on 16 vCPUs (AMD EPYC).", "Our DFT code, HSE06 single point with band energies (80 atoms, 2×2×2 k-mesh, bands at 1 k-point): 2.5 min on 32 vCPUs (AMD EPYC).", "Our DFT code, r²SCAN single point with band energies (80 atoms, 3×3×3 k-mesh, bands at 4 k-points): 14 s on 16 vCPUs (AMD EPYC).", "Our DFT code, r²SCAN DFPT Γ-point phonons, permittivity and Born charges with their ground state (80 atoms, 3×3×3 k-mesh, further k-points of its own for the field's response): 4.8 min on 16 vCPUs (AMD EPYC).", "pydefect, finite-size charge corrections, 69 runs: 1 to 4 s each on 4 vCPUs, summing to 2.7 min.", "Its runs, timed or not, include those on the perfect crystal, and the semilocal search for the defect's structures."]}}